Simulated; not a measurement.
{"formula": "Ba2Ca4Bi3F2", "space_group": "I4/mmm", "property": "magnetic moments under pressure", "method": {"name": "r²SCAN+rVV10, from cells of slightly less and more volume with the shape and atoms relaxed, at 0 K", "program": "dft", "known_error": "In our tests of r²SCAN on three strongly magnetic metals, the net moment's fall with pressure was within 12% of the measured one in two of them, but three times too small in YFe₂, and in 29 crystals whose d ln m/d ln V was 1 or more, another meta-GGA found no magnetic order in half, and typically differed by a factor of two in the rest."}, "notes": ["The values leave out spin–orbit coupling.", "The remaining notes are on the crystal's structure and ground state.", "r²SCAN+rVV10 can give a metal moments that are too large, or that the real one lacks, and can choose the wrong order."], "caution": "The crystal's structure or ground state is in some doubt; see the notes after the results.", "structure": {"cell": {"a": 4.904, "c": 26.934}, "sites": [["Ba", "4e", 0, 0, 0.299], ["Ca", "8g", 0, 0.5, 0.0796], ["Bi", "2a", 0, 0, 0], ["Bi", "4e", 0, 0, 0.1619], ["F", "4e", 0, 0, 0.4158]], "relaxed_in": "r²SCAN+rVV10", "starting_structure": "a calculated one from the Alexandria database"}, "values": {"log_moment_slope_with_log_volume": 0.88, "hydrostatic_bulk_modulus_GPa": 39.6}, "ground_state": {"method": "r²SCAN+rVV10", "program": "dft", "energy_above_hull_meV_per_atom": 54, "magnetic_order": "ferromagnetic", "kind_of_order_is_decided_in_this_method": false}, "notes_on_the_results": {"notes": ["With 2% less and more volume (steps of 0.02 in ln V), and the shape and atoms relaxed, in the same magnetic order, the pressure changes by +0.83 and −0.75 GPa, which is a bulk modulus of 39.6 GPa. Each 1% of volume changes a by 0.30% and c by 0.39%.", "The integral of the spin density's size, which is 0.09 μB per atom, changes by −1.75% when squeezed and by +1.78% when stretched, so d ln m/d ln V is 0.88. The net moment changes by −0.014 and +0.015 μB per formula unit.", "The remaining notes are on the crystal's structure and ground state.", "The magnetic order is undecided, since a rougher run with opposed spins, which are slight within the atomic spheres, ended near or below parallel spins and wasn't followed up."]}, "run_times": {"this_property": ["r²SCAN+rVV10 relaxation in a fixed cell, 5 runs (11 atoms, 288 k-points, spin-polarised): from 24 s (1 step) to 80 s (4 steps) on 16 vCPUs (Intel Xeon), summing to 3.4 min."]}}